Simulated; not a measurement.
{"film": "amorphous In–Ga–Zn oxide (In:Ga:Zn = 1:4:1)", "defect": "an oxygen vacancy", "method": "Plane-wave PAW DFT in VASP 6.6.1, with the potentials In_d, Ga_d_GW, Zn, O and H, at 450 eV, in a periodic amorphous cell of about 72 metal atoms, made self-consistent at the one k-point (¼, ¼, ¼). Each run begins with a rough one in PBEsol, which in a charged cell gives a BRMIX warning, as it starts from neutral atoms. Every run is a single point at a structure that r²SCAN relaxed in our DFT code, in a cell that a learned potential had quenched. A defect's structure is a minimum from a search about one site. It needn't be the lowest there, nor its charge the stable one. The cell has one defect for about 100 O, and a uniform background cancels any charge. Its O are matched to the perfect film's by the least movement, which also names any vacant site, and a distance from the defect is from the nearest of that site and its H. r²SCAN and LAK are meta-GGAs, and HSE06 is a screened hybrid. A quadrupole coupling, as NMR sees it, is C_Q = eQV_zz/h, where V_zz is the largest principal value in size of the electric field gradient at the nucleus, with the atoms at rest and no spin. η is that tensor's asymmetry, from 0 to 1, and near 1 the sign of C_Q means little. Q is 2.85783 for ²H, −25.58 for ¹⁷O, 772 for ¹¹⁵In, 107 for ⁷¹Ga and 122 for ⁶⁷Zn, in mb (Pyykkö, Mol. Phys. 116, 1328, 2018), the last good to 8%. The cores are frozen, so their polarisation is left out. The atoms described are any H, any hydroxyl's O, the nearest metal to any H on metal and, where electrons are trapped, the nearby metal or pair of metals whose spheres gain most s electrons in r²SCAN. Beside an H, those must also match the metals that hold the electrons in our DFT code. If that leaves no O or no metal, the most changed one is added, which is that within 4 Å whose 1s level the defect moves most, up or down. In, Ga and Zn count as bonded to O within 2.65, 2.35 and 2.5 Å, and to H within 2.45, 2.2 and 2.25, and H to O within 1.3.", "film's_making": "The film is modelled by 8 cubic, periodic and stoichiometric cells of 174 atoms, with no surface and no hydrogen of their own. A learned potential cooled each from a melt, at 10 K/ps from 1,900 to 700 K, at no pressure. r²SCAN relaxed the cells to zero pressure, though a cube keeps a shear stress of about 1 GPa, and aged them: it put a vacancy (neutral, and +2) or a proton at each O, or a hydride beside each metal atom, relaxed, undid that and relaxed again, and kept any form that was over 0.04 eV lower with no O–O or metal–metal bond. A wider search can still find lower ones. A sputtered or ALD film isn't made so, and its structure may differ.", "known_errors": "Against PySCF's r²SCAN with all electrons in 11 small molecules, the gradients at In, Ga and Zn were on average 10 to 12% too small with the usual potentials, and 2 to 4% with semicore ones, which free the next s and p shells. With either they were about 4% too small at O, and 3% too large at H. In four cells of amorphous InGaZnO₄, semicore potentials raised In's by 10%, Ga's by 9% and Zn's by 4%. No value here is corrected for that. In five defects' cells with the usual potentials, a cutoff of 600 eV or four k-points moved an element's in r²SCAN by under 1% on average. No larger cell was tried, and no second code has repeated a film.", "lab_check": "Against seven measured couplings of Zn, Ga and O in crystalline oxides and hydroxides, r²SCAN's median miss was 20%, which misses our bar of 15%, LAK's 20% and HSE06's 18%. r²SCAN's were 20 to 26% too small at three Ga, 43% at the one Zn, and up to 17% too large at three O. With semicore potentials, which we tried afterwards, its median miss was 18%. We found none at In or H, or in a film.", "series": "Quadrupole couplings: oxygen vacancies in amorphous In–Ga–Zn oxide (In:Ga:Zn = 1:4:1)", "cell": {"name": "cell 1, site 158", "atoms_with_no_defect": "In12 Ga48 Zn12 O102", "side_Å": 12.91, "film's_density_g/cm³": 5.53}, "charge": "0", "metals_about_the_vacant_site_in_the_perfect_film": "InGa2", "atoms_within_4_Å_of_the_defect_or_described_below,_by_their_numbers_in_this_cell,_xyz_in_Å": "the vacant site: 0.00 0.00 0.00; Ga 25: 1.16 0.32 -0.53; Ga 55: -1.42 -0.26 -0.82; O 115: -1.97 -0.97 1.11; In 1: -0.62 -0.08 2.47; O 146: 2.51 -0.37 0.63; O 85: 2.16 1.96 -0.07; O 82: -0.50 2.86 0.37; O 141: 1.79 0.33 -2.33; O 145: 0.97 1.27 2.56; O 132: -2.86 1.01 -0.26; O 110: -1.95 -2.02 -1.34; Ga 45: 1.08 2.64 1.30; O 113: -1.83 0.54 -2.58; O 83: 0.65 -1.71 2.68; O 172: 0.82 -2.69 -1.72; Ga 53: -2.23 2.42 0.78; Ga 51: 2.31 -1.67 1.87; O 134: -2.14 1.45 2.40; Ga 16: 1.78 -1.50 -2.83; Ga 36: -3.67 0.00 1.32; O 159: -0.03 -1.37 -3.71", "nuclei": [{"nucleus": "¹⁷O of atom 141", "is": "the most changed O within 4 Å", "neighbours_(and_how_many_O_each_metal_has)": "Ga at 1.84 Å (4 O), Ga at 1.90 Å (5 O), Ga at 1.91 Å (3 O)", "from_the_defect_Å": 2.96, "in_the_perfect_film": "Ga at 1.85 Å (4 O), Ga at 1.85 Å (4 O), Ga at 1.92 Å (5 O)", "moved_from_there_Å": 0.03, "in_the_perfect_film_in_r²SCAN": {"C_Q_MHz": 5.79, "η": 0.84}, "C_Q_MHz": {"r²SCAN": 5.35, "LAK": 5.01, "HSE06": 5.58}, "η": {"r²SCAN": 0.88, "LAK": 0.91, "HSE06": 0.85}}, {"nucleus": "⁷¹Ga of atom 25", "is": "a metal with a share of the trapped electrons", "neighbours": "O at 1.90, 1.91 and 1.98 Å; nearest metal Ga at 2.67 Å", "from_the_defect_Å": 1.31, "in_the_perfect_film": "O at 1.83, 1.84, 1.85 and 1.87 Å; nearest metal Ga at 3.00 Å", "moved_from_there_Å": 0.59, "s_electrons_gained_in_r²SCAN": 0.12, "in_the_perfect_film_in_r²SCAN": {"C_Q_MHz": 19.5, "η": 0.57}, "C_Q_MHz": {"r²SCAN": 27.3, "LAK": 28.1, "HSE06": 27.9}, "η": {"r²SCAN": 0.85, "LAK": 0.9, "HSE06": 0.88}}, {"nucleus": "⁷¹Ga of atom 55", "is": "a metal with a share of the trapped electrons", "neighbours": "O at 1.91, 1.98, 2.00 and 2.13 Å; nearest metal Ga at 2.67 Å", "from_the_defect_Å": 1.66, "in_the_perfect_film": "O at 1.87, 1.87, 1.95, 1.95 and 2.15 Å; nearest metal Ga at 3.06 Å", "moved_from_there_Å": 0.22, "s_electrons_gained_in_r²SCAN": 0.06, "in_the_perfect_film_in_r²SCAN": {"C_Q_MHz": 14.7, "η": 0.66}, "C_Q_MHz": {"r²SCAN": -8.8, "LAK": -9.6, "HSE06": -9.4}, "η": {"r²SCAN": 0.86, "LAK": 0.85, "HSE06": 0.85}}], "other_atoms_within_4_Å": {"columns": "the atom (and its neighbours), its distance from the defect in Å, C_Q in MHz in the perfect film in r²SCAN, the same here in r²SCAN, LAK and HSE06, and η here in r²SCAN", "rows": ["O 115 (In2Ga2) 2.46 2.33 -2.49 -2.26 -2.68 0.78", "In 1 (5 O, was 6 O) 2.55 213 268 265 278 0.13", "O 146 (Ga2Zn) 2.61 5.69 6.11 5.80 6.25 0.37", "O 85 (Ga3Zn) 2.92 3.20 2.59 2.53 2.64 0.80", "O 82 (Ga2Zn) 2.92 4.84 4.52 -4.25 4.68 0.99", "O 145 (InGa2) 3.01 3.87 4.71 4.45 4.88 0.51", "O 132 (InGa3) 3.05 -2.14 1.77 1.69 1.81 0.83", "O 110 (InGa2) 3.11 5.88 6.00 5.54 6.26 0.13", "Ga 45 (4 O) 3.13 -15.0 -14.3 -14.5 -15.0 0.13", "O 113 (InGa2) 3.21 5.30 5.37 4.84 5.65 0.14", "O 83 (InGa2) 3.24 4.90 4.78 4.44 4.99 0.56", "O 172 (Ga3) 3.30 4.50 4.17 3.92 4.35 0.46", "Ga 53 (4 O) 3.38 16.4 17.5 17.6 18.1 0.71", "Ga 51 (4 O) 3.41 18.4 15.3 15.2 15.7 0.48", "O 134 (InGa2) 3.53 3.84 3.47 3.31 3.58 0.65", "Ga 16 (5 O) 3.67 -19.1 -17.5 -17.6 -18.2 0.76", "Ga 36 (5 O) 3.90 -12.7 7.9 8.0 8.3 0.89", "O 159 (Ga3) 3.96 4.90 4.98 4.68 5.14 0.58"]}, "run_times": ["r²SCAN ground state, with core levels and field gradients, in VASP, 2 runs (173 to 174 atoms): 448 to 453 s each on 16 vCPUs (AMD EPYC).", "LAK ground state, with core levels and field gradients, in VASP (173 atoms): 911 s on 16 vCPUs (AMD EPYC).", "HSE06 ground state, with core levels and field gradients, in VASP (173 atoms): 3,739 s on 16 vCPUs (AMD EPYC)."]}